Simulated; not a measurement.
{"fragment": "O", "formula": "O", "covered_by": "Me-amd*, 4 in the cell, or 2.5 a nm²", "abbreviations": {"Me-amd": "N,N'-dimethylacetamidinate, C4H9N2"}, "face": "Rh(111)", "about": "Part of a network of reactions for the thermal atomic layer deposition of Rh on itself. The slab was cut from the crystal at rev-vdW-DF2's lattice (a = 3.811 Å), and is 6.6 Å thick, with its lowest 50% of atoms held. In rev-vdW-DF2's tests of this slab with Cl, CO and an adatom, a finer k-mesh than the energies' moved an energy of adsorption by up to 0.01 eV (0.6%), a wider cell (where the site was the same) by 0.04 eV (2.1%), and more held layers by 0.06 eV (3.0%), where the percentages are of those energies' mean size. The clean slab has no moment in rev-vdW-DF2, but r²SCAN+rVV10 has a magnetic state that is 3 meV an atom lower, which isn't used.", "method": "Plane-wave PAW DFT in our DFT code. rev-vdW-DF2 made the structures and vibrations, from starts that learned potentials proposed, and r²SCAN+rVV10, optB88-vdW and RPBE are single points on those structures. optB88-vdW is close kin to rev-vdW-DF2, so their agreement shows little. RPBE has no dispersion, so it binds large fragments too weakly, to the slab and to each other. A star marks what is adsorbed. Energies are electronic, with no zero-point energy unless they say so. PET-MAD ran with D3 dispersion. The slab is Rh100, with its lowest 50 atoms held, in a cell of 1.57 nm² by 25 Å, with a dipole correction. Its k-mesh is 2×2 shifted for structures and 3×3 for energies, which are extrapolated from a Gaussian smearing of 0.2 eV. Each energy had a search for lower electronic states. rev-vdW-DF2's also tested for a magnet, and the other methods have spin only where it found one. In a bond or a structure the slab's atoms are marked (s) and the layer's (l), and z is from the slab's highest atom under the layer alone. Atoms count as bonded within 1.22 times the sum of their covalent radii plus 0.1 Å, and hollows of different stacking aren't told apart. Wavenumbers are with the slab held still, so by the reduced mass the stretch of a bond to one of its atoms is too low, by up to about half where that atom is much the lighter. The layer is held still too, so the stretch of a heavy atom's bond to one of its light atoms can be several times too low. The layer's copies are spectators, and whatever the equation names is added to them. Every structure has that same count, which stay whole on the slab but are arranged anew, and its energy is taken against the layer alone, as its own search arranged it, which needn't be the lowest way. What is added can squeeze the spectators into the rest of a small cell, which can cost more than on a wide face at this coverage. Only a metal atom that is added, bare or in a complex, may bond to spectators, and not if one of its ligands is their like. Any other bond to one counts as another species, and so as another step. Whether such a layer would form, or last at a process's temperature, isn't tested here.", "the_layer_alone_in_rev-vdW-DF2": {"copies_by_their_bonds": {"N to 1 Rh (×2)": 4}}, "known_errors": ["Against 9 binding energies of H, O and small molecules on Ru, Rh and Ir, derived from measurements, the mean absolute error was 0.33 eV (29% of the mean size) in rev-vdW-DF2, 0.49 (43%) in r²SCAN+rVV10, 0.33 (29%) in optB88-vdW and 0.29 (25%) in RPBE. In rev-vdW-DF2, all of them were too strong. RPBE's error is mostly that of NH₃ and two alkanes, which it binds too weakly or not at all. In rev-vdW-DF2, 7 differences between them of over 0.2 eV (0.61 on average) were 25% off, and 100% had the right sign. So rev-vdW-DF2 missed our pass mark (0.2 eV and 25%, with differences under 50% off and 85% right in sign). Trends between faces are barely tested. No measured case had a halogen, a precursor or a large ligand, or was on Mo or a compound.", "That check is of clean faces. Among spectators only two values were checked, water's binding among O on Ru and CO's barrier to burning among O on Rh (with 0.44 of a layer, against the measured 0.5), and the mean absolute error was 0.18 eV (20% of the mean size) in rev-vdW-DF2, 0.33 (37%) in r²SCAN+rVV10, 0.18 (21%) in optB88-vdW and 0.27 (30%) in RPBE. These are too few for a pass.", "A lower arrangement may exist. A fragment that is no step's reactant has seldom had such a start.", "Of 161 random states and tops on covered faces, a search twice as long from another seed found one lower by over 0.1 eV for 29 (18%), by 1.12 eV at most, and only a higher one for 25. It found one for 1 of the 2 that had none.", "In 14 random cases with no spin in the narrower cells, VASP's r²SCAN+rVV10 gave the saddles' heights over their two ends within 0.008 eV of this program's on average (1.0% of their mean size), and 0.04 eV at worst."], "search": "The learned potential PET-MAD relaxed 73 starts, and then 32 changes to the lowest. Some were set aside, as a spectator broke up (15 starts). Another learned potential relaxed the lowest again. DFT relaxed 4 of the proposed structures.", "reaction": "H2O(g) → O* + H2(g)", "its_energy_eV": {"covered": {"rev-vdW-DF2": 0.16, "r²SCAN+rVV10": 0.12, "optB88-vdW": 0.1, "RPBE": 0.62, "range": "0.52 eV, 208% of their mean size (0.06 eV without RPBE)", "signs": "agree"}, "clean": {"rev-vdW-DF2": 0.21, "r²SCAN+rVV10": 0.17, "optB88-vdW": 0.16, "RPBE": 0.61}}, "rise_from_the_clean_face_eV": {"rev-vdW-DF2": -0.05, "r²SCAN+rVV10": -0.04, "optB88-vdW": -0.06, "RPBE": 0.01, "range": "0.07 eV, of values near zero (0.02 eV without RPBE)", "signs": "too near zero to tell"}, "in_rev-vdW-DF2": {"bonded": "O to 3 Rh", "bonded_on_the_clean_face": "O to 3 Rh", "bonds_to_the_slab_Å": {"O1–Rh(s)": [2.01, 2.02, 2.02]}, "bader_charge_e": -0.79, "work_function_eV": {"the_layer_alone": 3.09, "with_it": 3.13}, "wavenumbers_cm-1": "321 337 476", "to_the_nearest_spectators_Å": ["O1–H(l) 3.07", "O1–N(l) 3.28", "O1–H(l) 3.32"], "structure_Å": "O1 0.00 0.00 1.22; Rh(s) 0.02 -1.55 -0.08; Rh(s) -1.33 0.78 -0.06; Rh(s) 1.35 0.80 -0.06; H(l) -1.09 -2.17 3.10; N(l) 2.85 -1.41 2.02; H(l) -2.40 1.31 3.11"}, "notes": ["Some of the clean face's values are from a cell of another width."], "run_times": ["a search for a fragment's layers with the learned potential PET-MAD (220 atoms): 6,507 s on 16 vCPUs (AMD EPYC).", "anneals by molecular dynamics, and relaxations with a learned potential, and not DFT (160 atoms): 91 s on one shared H100.", "relaxations with a learned potential, and not DFT, 2 runs (160 to 161 atoms): 2 s each on one shared H100.", "rev-vdW-DF2 relaxation of a slab in our DFT code, 8 runs (160 to 161 atoms): 192 to 665 s each on 16 vCPUs (AMD EPYC, Intel Xeon).", "rev-vdW-DF2 single point on a slab in our DFT code, with a search for lower electronic states, 3 runs (160 to 161 atoms): 145 to 1,413 s each on 16 vCPUs (AMD EPYC, Intel Xeon).", "a search for a fragment's poses with the learned potential PET-MAD (101 atoms): 51 s on 16 vCPUs (AMD EPYC).", "a search for a fragment's poses among spectators with the learned potential PET-MAD (161 atoms): 1,043 s on 16 vCPUs (Intel Xeon).", "r²SCAN+rVV10 single point on a slab in our DFT code, with a search for lower electronic states, 2 runs (160 to 161 atoms): 400 to 426 s each on 16 vCPUs (AMD EPYC).", "optB88-vdW single point on a slab in our DFT code, with a search for lower electronic states, 2 runs (160 to 161 atoms): 123 to 251 s each on 16 vCPUs (AMD EPYC, Intel Xeon).", "RPBE single point on a slab in our DFT code, with a search for lower electronic states, 2 runs (160 to 161 atoms): 99 to 175 s each on 16 vCPUs (AMD EPYC).", "rev-vdW-DF2 force constants of an adsorbate by finite differences in our DFT code (161 atoms): 223 s on 16 vCPUs (AMD EPYC)."]}